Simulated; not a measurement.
{"formula": "LiZn2F5", "space_group": "Cmcm", "property": "relaxed structure and formation energy", "method": {"name": "r²SCAN", "program": "dft", "known_error": "On oxides and halides in our tests, it missed measured formation enthalpies by 0.07 eV per atom and volumes by 1% on average. Its competing phases and elements may have used any of our builds. Put on one zero, their energies agreed within 0.13 meV per atom in nine of ten, but about one magnetic run in fifty ended in another state."}, "notes": ["A learned potential took the relaxation's first steps, and DFT finished it. No distortion of lower symmetry was looked for, except any that an order of spins or orbitals brings, so the crystal may be unstable against one.", "The hull is built from a list of measured and predicted phases of these elements, in the same method. Most of those were relaxed by a learned potential and then loosely by DFT, which in a few left the potential's cell as it was.", "A label such as F1 counts that element's sites, in the structure's order.", "The formation energy is relative to bcc Li, hcp Zn and F₂ molecules.", "Our list of phases has no other structure of this formula, so none was compared.", "The gap of a halide in r²SCAN is typically 25 to 35% too narrow, by our tests."], "values": {"formation_energy_eV_per_atom": -2.697, "energy_above_hull_meV_per_atom": 39, "cohesive_energy_eV_per_atom": 3.81, "band_gap_eV": 4.79, "gap_is_direct": false, "least_direct_gap_eV": 5.13, "density_g_per_cm3": 3.99, "volume_Å3_per_atom": 12.11, "magnetic_order": "none", "dimensions_of_bonding": 3, "is_polar": false, "nearest_neighbours_Å": {"Li–F": 1.87, "Zn–F": 1.96}, "neighbours": {"Li": "6 F (2 at 1.87, 2 at 2.13 and 2 at 2.26 Å, the nearest two 91° apart)", "Zn": "6 F at 1.96 to 2.20 Å [ZnF₆ octahedron, uneven bonds, angles 78 to 104°]", "F1": "2 Zn at 2.03 Å and 2 Li at 2.13 Å", "F2": "1 Li at 1.87 Å and 2 Zn at 1.96 and 2.02 Å", "F3": "3 Zn (2 at 2.01 and 1 at 2.20 Å) and 1 Li at 2.26 Å"}, "shortest_distances_of_other_pairs_Å": {"Zn–Zn": 3.05, "Li–Zn": 3.2, "Li–Li": 3.9}, "lowest_mixture_of_other_formulas": [{"formula": "ZnF2", "space_group": "P4_2/mnm", "share_of_atoms": 0.75, "formation_energy_eV_per_atom": -2.591, "structure_is_from": "the Materials Project"}, {"formula": "LiF", "space_group": "Fm-3m", "share_of_atoms": 0.25, "formation_energy_eV_per_atom": -3.171, "structure_is_from": "the Materials Project"}], "energy_above_that_mixture_meV_per_atom": 39}, "structure": {"cell": {"a": 3.896, "b": 9.962, "c": 9.979}, "sites": [["Li", "4c", 0, 0.1848, 0.25], ["Zn", "8f", 0, 0.1373, 0.5681], ["F", "4c", 0, 0.7708, 0.25], ["F", "8f", 0, 0.0534, 0.1163], ["F", "8f", 0, 0.3137, 0.064]], "relaxed_in": "r²SCAN", "before_relaxation": {"source": "a calculated one from the Alexandria database", "space_group": "Cmcm", "cell": {"a": 3.949, "b": 10.228, "c": 10.164}, "sites": [["Li", "4c", 0, 0.1862, 0.25], ["Zn", "8f", 0, 0.136, 0.5681], ["F", "4c", 0, 0.7728, 0.25], ["F", "8f", 0, 0.0532, 0.1158], ["F", "8f", 0, 0.3119, 0.0656]]}}, "notes_on_the_results": {"notes": ["Through its 6 F, Li shares edges with 6 Zn, and corners with 2 Li (Li–F–Li 133°) and 2 Zn. Through its 6 F, Zn shares edges with 3 Li and 3 Zn, and corners with 1 Li and 3 Zn (Zn–F–Zn 126 to 152°).", "The relaxed crystal is itself among the listed phases, one from Alexandria.", "No moments survive from a start with parallel spins.", "The band gap is indirect, from the zone-boundary point k = (0.5, 0.5, 0) to Γ. The least direct gap lies at Γ. Here k is in the reciprocal axes of the conventional cell."]}, "run_times": {"relaxation_and_ground_state": ["The learned potential PET-MAD, first guess at the structure, which DFT may not use (16 atoms): 19 s on 4 vCPUs (AMD EPYC).", "r²SCAN single point, 2 runs (16 atoms): 12 s (48 k-points, spin-polarised) and 22 s (192 k-points) on 4 vCPUs (Intel Xeon).", "r²SCAN relaxation (16 atoms, 48 k-points, 4 steps): 20 s on 4 vCPUs (Intel Xeon).", "r²SCAN single point with band energies (16 atoms, 48 k-points, bands at 84 k-points): 9 s on 16 vCPUs (Intel Xeon).", "r²SCAN single point with band energies, 2 runs (16 atoms, 48 k-points): 11 s (bands at 19 k-points) and 11 s (bands at 10 k-points) on 4 vCPUs (Intel Xeon).", "Together these used 8.7 vCPU-minutes."]}}